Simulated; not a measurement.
{"formula": "CoIrCuGe", "space_group": "F-43m", "property": "optical response and colour of a metal", "method": {"name": "r²SCAN", "program": "dft", "known_error": "In our tests on 21 metals, its reflectance near 633 nm missed the measured one by 4 percentage points in the median, but by 19 to 28 in copper, TiN and AuAl₂, and in an earlier test by 38 in VN."}, "notes": ["The spectrum is that of independent particles, without local fields or spin–orbit coupling. The free electrons' damping isn't calculated, but taken as 0.1 eV. The transitions between bands are smeared by 0.1 eV, and their lifetimes, which would smooth peaks and dips, are left out.", "A reflectance is a flat surface's at normal incidence, and the colour is that of its mirror reflection in daylight. They and ε are means over polarisations. The film is free-standing and has that mean ε, and the sunlight is AM1.5G. The sphere is far smaller than the wavelength, and a value for a range is a mean over photon energy.", "The lowest plasmon is taken as the first energy at which ε₁ rises through zero with an ε₂ under 2, or under 5 if that zero is sharp. The strongest peak of energy loss can lie far higher. Over 8 eV ε₁ often grazes zero, so the plasmon can be many eV wide, and another zero could have counted. Its energy hasn't been tested against measurement.", "The remaining notes are on the crystal's structure and ground state.", "r²SCAN puts the magnetic metals Cr, Fe and Co too low in energy beside many of their compounds, so one that has been made can seem unstable, most of all where that element is among its competing phases.", "r²SCAN can give a metal moments that are too large, or that the real one lacks, and can choose the wrong order."], "caution": "Some of these results are doubtful; see the notes after them.", "structure": {"cell": {"a": 5.871}, "sites": [["Co", "4a", 0, 0, 0], ["Ir", "4b", 0.5, 0.5, 0.5], ["Cu", "4c", 0.25, 0.25, 0.25], ["Ge", "4d", 0.75, 0.75, 0.75]], "relaxed_in": "r²SCAN", "starting_structure": "a calculated one from the Open Quantum Materials Database"}, "values": {"unscreened_plasma_energy_of_free_electrons_eV": 4.9, "polarisation_of_plasmon_and_onset": "in the direction in which the crystal conducts best", "lowest_plasmon_eV": 20.58, "interband_onset_eV": null, "reflectance_percent": {"450 nm": 49, "550 nm": 55, "633 nm": 53, "650 nm": 55}, "permittivity_at_633_nm": {"ε1": -3.1, "ε2": 15}, "interband_ε2": {"0.5 eV": 38, "0.75 eV": 61, "1 eV": 60, "1.25 eV": 33, "1.5 eV": 22, "2 eV": 15, "3 eV": 9.9, "5 eV": 9.3}, "plasmonic_quality_−ε1/ε2_at_633_nm": 0.21, "colour_CIELAB": {"L*": 78, "a*": -2, "b*": 5, "C*": 5}, "sunlight_absorbed_by_an_opaque_piece_percent": 38, "daylight_through_a_10_nm_film_percent": 28, "width_of_hyperbolic_range_eV": null, "absorption_of_a_small_sphere_in_water_um2_per_um3": {"400 to 700 nm": 20, "700 to 1350 nm": 4.7}, "mean_interband_ε2_from_800_to_2500_nm": 45}, "ground_state": {"method": "r²SCAN", "program": "dft", "energy_above_hull_meV_per_atom": 117, "magnetic_order": "antiferromagnetic"}, "notes_on_the_results": {"notes": ["The free electrons' plasma energy is 4.90 eV (5.3 at 37° from a, 5.3 at 40° from c and 3.9 at 55° from c). The plasmon is given for light polarised in the direction in which the crystal conducts best. That polarisation's ε₁ first rises through zero at 3.26 eV, but with an ε₂ of 8.6 that is too damped to count as a plasmon. The lowest zero that is sharp, or has little loss, is the plasmon at 20.58 eV.", "Up to 8 eV, the mean ε₂ of the transitions between bands has a local peak of 66 at 0.9 eV. For light polarised in the direction in which the crystal conducts best, the ε₂ of the transitions between bands is already over 1 at 0.3 eV, the lowest energy that is looked at, so no onset is given. A clear window, in which it stays under 1 just above the plasmon, is looked for only where the plasmon lies under 5 eV.", "At 633 nm, depending on the polarisation, the reflectance runs from 51 to 59%, a contrast of 8 points.", "Between 0.5 and 5 eV, a small sphere of it in water absorbs with its most prominent peak at 3.24 eV, where its cross-section for each volume is 36 μm² per μm³ and ε is 0.03 + 7.7i for the polarisation that absorbs most. The sphere's plasmon needs ε₁ near −3.5 and a small ε₂.", "From 0.44 eV to 0.84 eV, ε₁ is negative for one polarisation and positive for another, and that is the widest of several such stretches. But to count as hyperbolic it has to be larger in size than ε₂ in both, and no such range is 0.05 eV wide. Within that stretch it comes nearest at 0.56 eV, where ε is −44 + 49i at 35° from c and 40 + 74i at 55° from c.", "r²SCAN puts the filled d bands of Cu too high, so any transitions from them begin too low, in a true metal by some tenths of an eV. These are the figures of the magnetic order that is given, and can change much with that order. The plasma energy and colour can be far off if the moments are false. Its magnetic order, with its orbitals, has less symmetry than the structure, and so adds to any difference between polarisations. Domains, or warmth, would average that part out.", "The order of its spins splits polarisations that the structure makes alike, so its contrast between polarisations and any hyperbolic range may owe something to that order, and aren't given as values."]}, "run_times": {"this_property": ["r²SCAN single point with independent-particle optics (8 atoms, 864 k-points, 121 bands, k·p interpolation between the k-points, spin-polarised): 3.0 min on 4 vCPUs (AMD EPYC)."]}}